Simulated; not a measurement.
{"formula": "FeTiO3", "space_group": "R-3", "property": "the elastic constants, and the bulk, shear and Young's moduli", "method": {"name": "small strains, starting from the crystal as relaxed in r²SCAN+rVV10", "program": "our DFT code", "run_in": "r²SCAN+rVV10", "as_run": ["Our DFT code strained the relaxed crystal, in r²SCAN+rVV10."], "in_general": "The cell is strained slightly along each independent direction, its atoms are relaxed, and the elastic constants are read from the stresses, in the ground state's own method and magnetic order. The moduli are Hill's means for a dense polycrystal at 0 K. They say how a perfect crystal gives at first, and nothing of when it yields or breaks. Our DFT code, VASP or ABINIT gives the forces and stresses, and our own scripts fit the constants to them. Outside our DFT code they also relax the atoms, and they correct VASP's stress for its cutoff.", "caveats": ["The ground state's runs didn't search the filling of the open d or f shell, so a state of lower energy, perhaps with a gap, may have been missed."]}, "notes": ["Our DFT code strained the relaxed crystal, in r²SCAN+rVV10."], "structure": {"cell": {"a": 5.074, "c": 13.7}, "sites": [["Fe", "6c", 0, 0, 0.1489], ["Ti", "6c", 0, 0, 0.3501], ["O", "18f", 0.0137, 0.3625, 0.9197]], "relaxed_in": "r²SCAN+rVV10", "starting_structure": "a measured one from the Crystallography Open Database"}, "values": {"bulk_modulus_in_GPa": 207, "shear_modulus_in_GPa": 75, "Young's_modulus_in_GPa": 200}, "notes_on_the_results": {"notes": ["Elastic constants in GPa (atoms relaxed under strains of about 2%, x along a and y in the plane of a and b): C₁₁ = 347, C₁₂ = 167, C₁₃ = 148, C₃₃ = 268, C₄₄ = 61.4, C₁₄ = 3.7, C₁₅ = 3.8.", "A polycrystal, by Hill's mean: bulk modulus 207 GPa, shear modulus 74.5 GPa, Young's modulus 200 GPa, Poisson's ratio 0.34."]}, "run_times": {"this_calculation": ["Our DFT code, r²SCAN+rVV10 relaxation in a fixed cell for the elastic constants, 5 runs (10 atoms, 14×14×14 k-mesh, spin-polarised): from 81 s (2 steps) to 13 min (7 steps) on 16 vCPUs, summing to 49 min."]}}